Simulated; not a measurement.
{"film": "amorphous In–Si oxide (In:Si = 5:1)", "atoms_in_a_cell": {"In": 50, "Si": 10, "O": 95}, "method": "Plane-wave PAW calculations in our DFT code, on periodic amorphous cells of 52 to 72 metal atoms, which a learned potential quenched and r²SCAN relaxed. The other methods are single points there, and the nuclei are at rest. DD-PBE0 has 1/ε∞ of exact exchange, and HISS is a double range-separated hybrid. DD-RSH-CAM has Thomas and Fermi's range here, counting any filled outer d shells, which isn't fitted to ε(q) as the published method's is. In the gaps that share is 0.274 and that range 1.26 Å⁻¹, while for ε∞ DD-PBE0's share is 1.11 over r²SCAN's ε∞ of the cell. The structures are from the one k-point (¼, ¼, ¼), and the levels and masses from a 2×2×2 mesh that includes Γ. Permittivities are by perturbation theory, with the field on a shifted 2×2×2 mesh in r²SCAN, and at that one k-point in DD-PBE0, which lowered a hybrid's ε∞ by 1% in a cell of InGaZnO₄. The middle of the smooth cutoff is at 540 eV, or 510 in the hybrids and 570 in TASK, and the ageing's trials were at 330.", "film's_making": "The film is modelled by 6 cubic and periodic cells of 155 atoms, with no surface and no hydrogen of their own. They're fully oxidised (In at +3, Si at +4), so no cation dopes them, and they have no carriers. A learned potential cooled each from a melt, at 30 K/ps from 1,900 to 700 K, at no pressure. Its cations began mixed at random, and cells so small can't show whether they would separate. r²SCAN relaxed the cells to zero pressure, though a cube keeps a shear stress, mostly of 1 to 2 GPa, and aged them: it put a vacancy (neutral, and +2) or a proton at each O, or a hydride beside each metal atom, relaxed, undid that and relaxed again, and kept forms that were over 0.04 eV lower with no O–O or metal–metal bond. A wider search can still find lower ones. A sputtered or ALD film isn't made so, and its structure may differ.", "definitions": "The gap is from the highest filled level to the lowest empty one. The former is a localised tail state, so it isn't a Tauc gap. An edge's zero is the electrostatic potential within 0.5 Å of the O nuclei, less the free atom's, as a mean. It depends on the PAW datasets, so only changes between films in one method mean anything. Those aren't band offsets, since the zero moves with O's neighbours, as a core level does. The mass is the mean of three at the conduction band's minimum, with no carriers. The ions' part is harmonic and at fixed strain, and one soft mode can raise it greatly, so a film's is its cells' median. A metal atom is bonded to each O within 2.65 Å for In and 2.15 Å for Si. The number of atoms that a state is spread over is the inverse of the sum of their shares' squares. Bragg strength is the mean of the three largest |⟨exp(ik·r)⟩|², and crystal-like atoms are counted by Steinhardt's q₆, each for the more ordered of the cations and the anions. A cell that passed 0.35 or 25% was dropped.", "known_errors": "The following tests are of the same methods in amorphous In–Ga–Zn oxides, and not in this film. In one cell of InGaZnO₄, Γ alone gave gaps within 0.05 eV (1.1%) of this mesh's in r²SCAN, TASK, HSE06, PBE0, DD-RSH-CAM and G₀W₀, and finer meshes raised r²SCAN's ε∞ by 0.4%. G₀W₀'s gap there, at Γ, was 21% wider from HSE06 than from r²SCAN. Before any ageing, eight cells of InGaZnO₄ that were three times as large had mean gaps at Γ 11 ± 4% narrower in r²SCAN and 7 ± 2% in HSE06 than eight of 168 atoms (with standard errors). So the gap isn't converged in size, probably since a larger cell holds a deeper tail state. In r²SCAN those cells were 1.3 ± 0.8% denser, and their mean bonds 0.1 to 0.2% longer. For ten cells drawn at random across the films, r²SCAN in VASP (at 600 eV, with its own PAW datasets) gave gaps at Γ 1.2 to 2.7% narrower than our DFT code's, and pressures of 0.8 to 1.1 GPa, which our DFT code's stiffnesses turn into 0.8 to 1.2% more volume. With harder datasets, at 750 eV and Γ alone, one of them had −0.6 GPa.", "lab_check": "Measured amorphous oxides with Sn, Si or Mg were compared with the nearest of our films, or with a mean of two. Films with W, Al, Hf or any other added cation weren't checked, nor were any masses, edges or permittivities. Four densities, of In–Si and In–Sn oxides, were 7.2% off in r²SCAN (root mean square), and their changes by 60% of the measured ones, which misses our bars of 5 and 50%. In–Si's three were 5 to 9% too high and In–Sn's 4% too low, but they were measured in different ways. With no bar set, ours were 16 and 21% denser than an ALD Sn–Zn oxide and SnO₂ from solution. The peaks of nine In–O, Sn–O and Zn–O bond lengths were 0.8% off (root mean square), within our bar of 2%. Against six measured gaps of oxides with Sn or Mg, HSE06's were 17 to 45% too narrow (31% on average), which misses our bar of 15%, r²SCAN's 63% and TASK's 36%, while DD-RSH-CAM's were on average 18% too wide. HISS's and DD-PBE0's were 12 and 15% off, either way (root mean squares). No method gave the changes from film to film better than guessing none, though the papers' ways of reading a gap differ by about as much as their films do. A measured gap is an extrapolated onset, which leaves out the tail states that set these.", "cell": 2, "structure_in_r²SCAN": {"cube's_side_Å": 12.7055, "positions_Å": ["In 4.171 9.099 6.330", "In 10.910 1.265 10.618", "In 4.372 12.343 4.963", "In 9.412 9.153 3.297", "In 7.378 8.880 11.454", "In 8.571 3.216 0.336", "In 3.433 2.385 3.487", "In 0.981 10.403 5.354", "In 9.311 10.400 9.326", "In 0.068 4.176 5.902", "In 9.189 1.329 2.992", "In 1.510 10.313 12.412", "In 12.192 10.265 2.538", "In 0.317 1.216 7.569", "In 12.009 7.196 0.880", "In 9.200 6.496 8.499", "In 3.399 5.773 4.632", "In 6.425 2.106 5.846", "In 1.840 4.895 1.450", "In 6.224 7.653 8.921", "In 2.621 8.847 9.438", "In 11.598 8.008 9.969", "In 6.473 4.388 8.010", "In 10.105 2.542 7.259", "In 4.426 9.073 0.277", "In 10.641 9.977 12.488", "In 11.373 4.365 2.404", "In 3.315 2.644 7.176", "In 2.530 0.555 10.481", "In 6.559 6.969 1.877", "In 3.116 3.816 10.895", "In 0.059 1.144 3.841", "In 10.789 8.790 6.762", "In 0.978 7.316 7.023", "In 6.937 4.187 3.512", "In 5.363 4.000 0.611", "In 5.568 10.887 8.810", "In 6.239 9.303 3.999", "In 6.901 6.501 5.466", "In 5.865 1.490 9.805", "In 10.795 11.829 5.790", "In 3.220 9.200 3.156", "In 9.264 6.354 11.970", "In 8.533 12.457 12.445", "In 6.024 1.095 1.802", "In 12.683 7.193 4.009", "In 2.529 11.653 7.514", "In 12.458 10.942 8.873", "In 12.283 4.572 9.387", "In 2.837 12.533 1.463", "Si 1.646 6.509 11.285", "Si 11.794 0.173 0.917", "Si 7.845 11.929 5.109", "Si 9.934 5.528 5.299", "Si 8.060 0.098 7.883", "Si 8.623 3.558 9.878", "Si 3.530 5.512 8.064", "Si 5.434 11.898 11.782", "Si 0.236 2.760 12.142", "Si 4.774 6.455 11.613", "O 12.318 3.170 3.974", "O 11.326 1.111 6.187", "O 9.820 8.472 8.614", "O 0.287 11.877 1.387", "O 12.331 11.737 4.249", "O 0.041 5.542 7.575", "O 9.332 1.579 11.939", "O 10.685 10.792 7.626", "O 10.141 10.404 1.827", "O 12.568 8.712 8.255", "O 10.401 4.149 6.024", "O 7.179 9.663 9.353", "O 0.275 3.662 0.779", "O 7.066 3.125 9.845", "O 8.219 1.547 7.125", "O 1.355 6.661 0.158", "O 12.565 8.499 5.642", "O 10.730 7.902 11.956", "O 1.176 9.334 3.486", "O 5.327 4.963 11.403", "O 6.534 0.033 8.444", "O 4.725 6.874 0.490", "O 2.714 6.918 8.158", "O 3.258 6.440 10.975", "O 6.537 4.214 5.905", "O 7.720 10.676 4.117", "O 6.078 8.386 5.891", "O 12.622 9.334 0.514", "O 7.871 7.661 0.364", "O 2.950 4.164 8.806", "O 4.102 1.977 10.640", "O 5.216 2.993 2.525", "O 7.510 2.270 3.943", "O 4.463 10.305 4.439", "O 3.416 7.809 4.700", "O 2.095 12.264 12.199", "O 7.096 4.944 1.490", "O 9.917 6.767 6.388", "O 0.419 11.765 7.040", "O 6.655 2.419 0.242", "O 5.194 8.718 2.236", "O 8.486 5.450 4.557", "O 1.441 2.536 6.207", "O 12.343 0.327 9.479", "O 11.186 0.808 2.300", "O 5.881 10.361 12.204", "O 4.364 0.351 2.921", "O 10.216 9.876 5.065", "O 8.771 10.487 11.559", "O 5.510 7.750 10.947", "O 8.164 11.623 6.713", "O 8.626 4.487 8.516", "O 2.802 4.373 3.260", "O 12.038 3.014 8.005", "O 4.521 11.878 10.402", "O 7.735 7.934 3.432", "O 0.275 5.921 2.365", "O 1.834 1.272 2.691", "O 9.076 12.477 9.088", "O 11.354 8.229 2.728", "O 9.602 3.195 2.123", "O 11.081 5.744 4.179", "O 5.359 2.520 7.817", "O 2.215 9.431 6.917", "O 1.157 5.065 10.746", "O 1.859 10.858 9.434", "O 3.661 4.926 6.535", "O 6.453 0.060 5.143", "O 9.178 0.039 4.639", "O 2.419 0.930 8.367", "O 10.748 12.127 12.609", "O 11.847 3.196 11.016", "O 7.268 6.513 7.543", "O 4.267 1.837 5.369", "O 10.559 5.635 0.821", "O 8.073 7.121 10.295", "O 12.330 1.308 12.602", "O 5.020 5.796 8.672", "O 4.777 12.654 0.349", "O 7.923 0.241 1.686", "O 1.003 7.740 10.454", "O 4.572 8.972 8.529", "O 2.973 10.334 1.385", "O 2.384 12.018 5.361", "O 8.891 4.339 11.293", "O 1.611 2.369 11.369", "O 3.003 9.212 11.508", "O 9.696 2.454 9.382", "O 10.832 6.037 9.839", "O 5.649 5.924 3.803", "O 1.250 5.992 5.231", "O 4.533 11.270 7.037", "O 3.310 4.076 0.277", "O 11.279 10.141 10.415", "O 6.757 0.008 11.300"], "greatest_shear_stress_from_being_held_cubic_GPa": 2.0}, "network_in_r²SCAN": {"percent_of_atoms_by_their_number_of_bonds": {"In": {"4": 2, "5": 40, "6": 56, "7": 2}, "Si": {"4": 100}, "O": {"2": 2, "3": 62, "4": 34, "5": 2}}, "bonds'_quartiles_Å": {"In–O": [2.112, 2.161, 2.232], "Si–O": [1.619, 1.63, 1.643]}, "percent_of_linked_polyhedra_that_share": {"a corner": 70, "an edge": 29, "a face": 1}, "radius_of_a_cell's_widest_void_to_the_nuclei_Å": 2.6, "Bragg_strength": 0.2, "percent_of_crystal-like_atoms": 3, "mean_Bader_charges_e": {"In": 1.96, "Si": 3.32, "O": -1.38}}, "edge_states_in_HSE06": {"highest_filled": {"atoms_that_it_is_spread_over": 8, "percent_on": {"In": 7, "Si": 0, "O": 93}}, "lowest_empty": {"atoms_that_it_is_spread_over": 126, "percent_on": {"In": 45, "Si": 2, "O": 53}}}, "warnings_on_these_values": ["permittivities: soft_polar_mode", "DD-PBE0's ε∞: coarse_field_mesh"], "values": {"gap, in eV": {"r²SCAN": 1.44, "TASK": 2.39, "HSE06": 2.38, "HISS": 3.27, "DD-PBE0": 3.3, "DD-RSH-CAM": 3.95}, "valence edge against a reference at the O atoms, in eV": {"r²SCAN": -10.41, "TASK": -10.93, "HSE06": -11.08, "HISS": -12.08, "DD-PBE0": -11.66, "DD-RSH-CAM": -12.34}, "conduction edge against a reference at the O atoms, in eV": {"r²SCAN": -8.97, "TASK": -8.54, "HSE06": -8.7, "HISS": -8.81, "DD-PBE0": -8.36, "DD-RSH-CAM": -8.39}, "electron's effective mass, in m₀": {"r²SCAN": 0.25, "TASK": 0.301, "HSE06": 0.266}, "optical permittivity ε∞": {"r²SCAN": 4.03, "DD-PBE0": 3.64}, "ions' part of the static permittivity": {"r²SCAN": 14.0}, "density, in g/cm³": {"r²SCAN": 6.11}, "mean In–O bond, in Å": {"r²SCAN": 2.187}, "mean Si–O bond, in Å": {"r²SCAN": 1.632}, "mean number of bonds of In": {"r²SCAN": 5.58}, "mean number of bonds of Si": {"r²SCAN": 4.0}, "mean number of bonds of O": {"r²SCAN": 3.36}}, "ageing_in_r²SCAN": {"trials": 1206, "distinct_lower_forms_found,_summed_over_their_rounds": 17, "lower_forms_taken": 5, "each_cell's_fall_in_energy_eV": [1.32], "like_trials_afterwards_at_random_sites": 24, "falls_of_over_0.04_eV_in_those": []}, "note_on_the_runs": "A run of the ageing, or of its test, holds up to about 50 relaxations, of which only the longest gives the steps and atoms below. A figure in a warning there is one run's.", "run_times": ["anneals by molecular dynamics, and relaxations with a learned potential, and not DFT, 3 runs (155 atoms): 42 to 335 s each on one shared H100.", "r²SCAN relaxation of the atoms and the volume, in our DFT code, 5 runs (155 atoms): 41 to 82 s each on 16 vCPUs (AMD EPYC, Intel Xeon).", "rough r²SCAN relaxations that age the cell, in our DFT code, 404 runs (154 to 156 atoms): 170 to 3,425 s each on 8 vCPUs (AMD EPYC, Intel Xeon).", "r²SCAN relaxations of the ageing's lower forms, in our DFT code, 4 runs (155 atoms): 59 to 170 s each on 16 vCPUs (AMD EPYC, Intel Xeon).", "permittivities by perturbation theory, in r²SCAN and then DD-PBE0, in our DFT code (155 atoms): 76 s on one H100.", "single points in r²SCAN, TASK, HSE06, HISS, DD-PBE0, DD-RSH-CAM, with the search for lower states, in our DFT code (155 atoms): 181 s on one H100.", "effective masses by perturbation theory, in r²SCAN, TASK and HSE06, in our DFT code (155 atoms): 35 s on one H100.", "r²SCAN relaxations that test the cell's ageing, in our DFT code (155 atoms): 1,866 s on 16 vCPUs (Intel Xeon)."]}